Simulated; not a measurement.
{"formula": "MgGeI4", "space_group": "C2/m", "property": "refractive index and optical absorption", "method": {"name": "r²SCAN+rVV10 by independent particles, moved to HSE06's gap, without excitons, local fields, phonons or spin–orbit coupling", "program": "dft", "known_error": "In our tests on 54 crystals with direct gaps over 1.2 eV, it missed the refractive index measured below the gap by 3% on average, while Abbe numbers were about a quarter too high, and absorption near the edge was often only half the measured."}, "notes": ["Local fields would lower the index and the absorption most for light polarised perpendicular to its layers. In our tests on four layered semiconductors, that index less the one within the layers was 0.2 to 0.6 too high, so a large birefringence may be half the real one, and a small one many times too small or of the wrong sign. If p, d or f levels of I form a band edge, spin–orbit coupling mixes them, which can shrink the spread between polarisations.", "The onsets share the error of HSE06's gap. In our tests on 31 oxides and halides of Zn, Cd, Ga, In, Ge, Sn or Sb, HSE06's gap was nearly always narrower than the measured one, by 0.55 eV on average.", "Coordinates of k are in the reciprocal axes of the conventional cell.", "The remaining notes are on the crystal's structure and ground state.", "The gap of a halide in r²SCAN+rVV10 is typically 25 to 35% too narrow, by our tests.", "With spin–orbit coupling a gap in r²SCAN+rVV10 is usually too narrow, so it needn't be nearer the real one than the gap without."], "caution": "Some of these results are doubtful; see the notes after them.", "values": {"refractive_index_at_long_wavelengths": 2.43, "electronic_permittivity": 5.89, "refractive_index_at_589_nm": 2.61, "refractive_index_at_589_nm_by_polarisation": {"nearly perpendicular to the bc plane": 2.52, "at 8° from c": 2.65, "along b": 2.67}, "birefringence_at_long_wavelengths": 0.1, "birefringence_at_589_nm": 0.15, "abbe_number": 9.6, "onset_of_direct_absorption_at_1_per_μm_eV": 3.05, "onset_above_band_gap_eV": 0.1, "onset_of_direct_absorption_at_10_per_μm_eV": 3.43, "direct_absorption_at_589_nm_per_μm": 0, "efficiency_of_an_ideal_solar_cell_0.5_μm_thick_by_direct_absorption_percent": 4.0}, "structure": {"cell": {"a": 15.551, "b": 4.188, "c": 7.291, "beta": 117.81}, "sites": [["Mg", "2a", 0, 0, 0], ["Ge", "2d", 0, 0.5, 0.5], ["I", "4i", 0.1247, 0, 0.7985], ["I", "4i", 0.3775, 0, 0.7173]], "relaxed_in": "r²SCAN+rVV10", "starting_structure": "a calculated one from the Alexandria database"}, "ground_state": {"method": "r²SCAN+rVV10", "program": "dft", "energy_above_hull_meV_per_atom": 3, "magnetic_order": "none"}, "notes_on_the_results": {"notes": ["Every transition is moved up by 0.43 eV, which makes the least direct gap 2.96 eV, as in HSE06. That is also its band gap, to within 0.02 eV.", "The transition across r²SCAN+rVV10's least direct gap, at the zone-boundary point k = (0, 0, 0.5), is allowed: its Kane energy 2|p|²/m is 1.76 eV, as a mean over polarisations.", "Some polarisation reaches 1 per μm at 2.97 eV, and at 3.37 eV all of them do, a spread of 0.40 eV. The first polarisation lies nearly perpendicular to the ab plane and the last at 7° from a, 89° apart.", "Up to 10 eV, the mean ε₂, smoothed by 0.1 eV, has peaks of 10 at 4.3 eV, 10 at 5.0 eV and 6.7 at 8.4 eV.", "Sunlight (AM1.5G) offers 2.1 mA/cm² above the band gap of 2.95 eV, of which a film 500 nm thick on a mirror, with no reflection at its front, absorbs 1.6. With only the radiative loss of a perfect absorber with that gap, a film's efficiency would be 4.0%.", "Spin–orbit coupling, which is left out, narrows the least direct gap by 0.12 eV, and may move the onsets by as much."]}, "run_times": {"this_property": ["HSE06 single point with band energies (6 atoms, 48 k-points, bands at 6 k-points): 15 s on 16 vCPUs (AMD EPYC).", "r²SCAN+rVV10 single point with independent-particle optics (6 atoms, 80 k-points, 83 bands, k·p interpolation between the k-points): 20 s on 4 vCPUs (AMD EPYC).", "r²SCAN+rVV10 single point with independent-particle optics (6 atoms, 80 k-points, 1 k-point for the optics, 15 empty bands): 14 s on 4 vCPUs (AMD EPYC).", "Together these used 6.3 vCPU-minutes."]}}